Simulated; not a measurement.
{"formula": "Au3SiP7", "space_group": "P2_1/m", "property": "relaxed structure and formation energy", "method": {"name": "r²SCAN", "program": "our DFT code", "known_error": "On compounds other than oxides and halides in our tests, it missed measured formation enthalpies by 0.06 eV per atom and volumes by 1.6% on average. Its competing phases and elements may have used one too. Put on one zero, their energies agreed within 0.13 meV per atom in nine of ten, but about one magnetic run in fifty ended in another state."}, "notes": ["A learned potential took the relaxation's first steps, and DFT finished it. No distortion of lower symmetry was looked for, except any that an order of spins or orbitals brings, so the crystal may be unstable against one.", "The values with spin–orbit coupling rest on a further run, with no atom moved. All the others leave it out. In our tests on six compounds, our DFT code and VASP differed by 0.01 eV per atom on average in the coupling's effect on the formation energy.", "The hull is built from a list of measured and predicted phases of these elements, in the same method. Most of those were relaxed by a learned potential and then loosely by DFT, which in a few left the potential's cell as it was.", "In our tests the cohesive energies of 22 transition metals missed by 0.4 eV per atom on average, and a compound carries its elements' errors in proportion.", "A label such as Au1 counts that element's sites, in the structure's order.", "The formation energy is relative to fcc Au, diamond Si and black P (measured enthalpies usually start from red P or else from white P, which lies higher).", "Our list of phases has no other structure of this formula, so none was compared."], "caution": "Some of these results are doubtful; see the notes after them.", "values": {"formation_energy_eV_per_atom": -0.126, "energy_above_hull_meV_per_atom": 31, "cohesive_energy_eV_per_atom": 3.64, "band_gap_eV": 0.0, "states_at_fermi_level_per_eV_per_atom": 0.02, "unenhanced_sommerfeld_coefficient_mJ_per_K2_per_mol_of_atoms": 0.05, "density_g_per_cm3": 6.94, "volume_Å3_per_atom": 18.19, "magnetic_order": "none", "formation_energy_with_spin_orbit_eV_per_atom": -0.138, "band_gap_with_spin_orbit_eV": 0.0, "states_at_fermi_level_with_spin_orbit_per_eV_per_atom": 0.02, "dimensions_of_bonding": 3, "is_polar": false, "nearest_neighbours_Å": {"P–P": 2.18, "Au–P": 2.4, "Si–P": 2.41}, "neighbours": {"Au1": "3 P (2 at 2.44 and 1 at 2.61 Å), 1 Si at 2.57 Å and 2 Au at 2.79 Å", "Au2": "3 P (1 at 2.40, 1 at 2.49 and 1 at 2.50 Å), 1 Si at 2.62 Å and 2 Au at 2.79 and 2.97 Å", "Si": "3 P (2 at 2.41 and 1 at 2.46 Å) and 3 Au (1 at 2.57 and 2 at 2.62 Å)", "P1 and P3": "2 P at 2.20 to 2.21 Å, 1 Si at 2.41 to 2.46 Å and 1 Au at 2.49 to 2.61 Å", "P2": "3 P (1 at 2.18, 1 at 2.20 and 1 at 2.21 Å) and 1 Au at 2.50 Å", "P4": "2 P at 2.18 and 2.20 Å and 2 Au at 2.40 and 2.44 Å"}, "lowest_mixture_of_other_formulas": [{"formula": "Au2P3", "space_group": "C2/m", "share_of_atoms": 0.668, "formation_energy_eV_per_atom": -0.166, "structure_is_from": "the Materials Project"}, {"formula": "SiP2", "space_group": "Pbam", "share_of_atoms": 0.273, "formation_energy_eV_per_atom": -0.158, "structure_is_from": "the Materials Project"}, {"formula": "AuP10", "space_group": "P-1", "share_of_atoms": 0.059, "formation_energy_eV_per_atom": -0.045, "structure_is_by_analogy": true}], "energy_above_that_mixture_meV_per_atom": 31}, "structure": {"cell": {"a": 6.201, "b": 10.879, "c": 6.236, "beta": 107.98}, "sites": [["Au", "2e", 0.0644, 0.25, 0.2916], ["Au", "4f", 0.3133, 0.6134, 0.7011], ["Si", "2e", 0.6973, 0.25, 0.9566], ["P", "2e", 0.2985, 0.25, 0.7185], ["P", "4f", 0.1678, 0.08, 0.8254], ["P", "4f", 0.2042, 0.6005, 0.2833], ["P", "4f", 0.2841, 0.0856, 0.1935]], "relaxed_in": "r²SCAN", "before_relaxation": {"source": "a guess, made by putting other elements into another crystal's structure, and relaxing or resizing it with learned potentials", "space_group": "P2_1/m", "cell": {"a": 6.221, "b": 10.768, "c": 6.274, "beta": 108.81}, "sites": [["Au", "2e", 0.0778, 0.25, 0.3007], ["Au", "4f", 0.3051, 0.6127, 0.7032], ["Si", "2e", 0.7019, 0.25, 0.9543], ["P", "2e", 0.3005, 0.25, 0.7236], ["P", "4f", 0.1694, 0.0789, 0.8317], ["P", "4f", 0.2022, 0.6005, 0.283], ["P", "4f", 0.2886, 0.0856, 0.1969]]}}, "notes_on_the_results": {"notes": ["The states at the Fermi level are averaged over about 0.1 eV. Its bands overlap so little that this average may be what gives it most of them, so they and the Sommerfeld coefficient are only rough.", "Through its 3 P, Au1 shares corners with 2 Au (Au–P–Au 117°) and 1 Si. Through its 3 P, Au2 shares corners with 1 Au (Au–P–Au 117°) and 1 Si. Through its 3 P, Si shares corners with 3 Au.", "The relaxed crystal is itself among the listed phases, one built by analogy with a form of Au₃SnP₇.", "No moments survive from a start with parallel spins.", "It has no gap, as the valence and conduction bands overlap, by at least 0.06 eV.", "With spin–orbit coupling it has no gap, as the valence and conduction bands overlap by at least 0.05 eV. Without it there is none, as they overlap by at least 0.06 eV. The two overlaps come from different k-points, so a change in them needn't all be the coupling's.", "Its bands, in r²SCAN, touch or overlap only slightly, and that functional can close a real gap."]}, "run_times": {"relaxation_and_ground_state": ["The learned potential PET-MAD, first guess at the structure, which DFT may not use (22 atoms): 13 s on 4 vCPUs (AMD EPYC).", "Our DFT code, r²SCAN single point, 4 runs (22 atoms): from 11 s (32 k-points, spin-polarised) to 21 s (256 k-points) on 16 vCPUs (AMD EPYC), summing to 59 s.", "Our DFT code, r²SCAN relaxation (22 atoms, 108 k-points, 7 steps): 22 s on 16 vCPUs (AMD EPYC).", "Our DFT code, r²SCAN single point with band energies, 3 runs (22 atoms, 126 k-points): from 10 s (bands at 11 k-points) to 33 s (bands at 200 k-points) on 16 vCPUs (AMD EPYC), summing to 61 s.", "Our DFT code, r²SCAN single point with density of states (22 atoms, 48 k-points, 384-point k-mesh for the density of states): 20 s on 16 vCPUs (AMD EPYC).", "Our DFT code, r²SCAN+SOC single point with density of states (22 atoms, 48 k-points, 384-point k-mesh for the density of states): 6.7 min on 16 vCPUs (AMD EPYC).", "Our DFT code, r²SCAN+SOC single point with band energies (22 atoms, 48 k-points, bands at 16 k-points): 32 s on 16 vCPUs (AMD EPYC).", "Together these used 2.6 vCPU-hours."]}}